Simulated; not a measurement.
{"formula": "Sr3ScRhO6", "space_group": "R-3c", "property": "effective masses", "method": {"name": "r²SCAN without spin–orbit coupling or phonons, as the bare bands' conductivity masses, averaged over each edge's carriers at 300 K", "program": "The DFT code and BoltzTraP2 26.3.1"}, "notes": ["A carrier's mass is the harmonic mean over directions.", "The distance to the next band is the least at one k-point, among the states within 0.1 eV of the edge.", "Coordinates of k are in the reciprocal axes of the conventional cell.", "The remaining notes are on the crystal's structure and ground state.", "In our tests on compounds of Rh, Ir, Pd, Pt or Au with oxygen or a halogen, the gap in r²SCAN was typically 30 to 50% narrower than HSE06's, which may itself be too wide."], "caution": "Some of these results are doubtful; see the notes after them.", "values": {"electron_mass_mₑ": 6.0, "electron_masses_by_direction_mₑ": {"in the ab plane": 7.7, "along c": 4.2}, "electron_density_of_states_mass_mₑ": 14, "effective_density_of_conduction_states_at_300_K_per_cm3": 1.3e+21, "conduction_bottom_at": "near k = (0.33, 0.03, 0.15)", "distance_to_the_next_conduction_band_eV": 0.0, "hole_mass_mₑ": 2.7, "hole_masses_by_direction_mₑ": {"in the ab plane": 5.1, "along c": 1.4}, "hole_density_of_states_mass_mₑ": 2.9, "effective_density_of_valence_states_at_300_K_per_cm3": 1.2e+20, "valence_top_at": "Γ", "distance_to_the_next_valence_band_eV": 0.09}, "structure": {"cell": {"a": 9.681, "c": 11.036}, "sites": [["Sr", "18e", 0.3695, 0, 0.25], ["Sc", "6a", 0, 0, 0.25], ["Rh", "6b", 0, 0, 0], ["O", "36f", 0.0206, 0.1733, 0.381]], "relaxed_in": "r²SCAN", "starting_structure": "a calculated one from the Materials Project"}, "ground_state": {"method": "r²SCAN", "program": "dft", "energy_above_hull_meV_per_atom": 0, "magnetic_order": "none"}, "notes_on_the_results": {"on_the_method": {"known_error": "We have no test on bands as narrow as its electrons', whose masses depend strongly on the functional, and whose real carriers often hop as small polarons."}}, "run_times": {"this_property": ["r²SCAN single point with band energies, 2 runs (22 atoms, 32 k-points): 6 s (bands at 1 k-point) and 12 s (bands at 28 k-points) on 4 vCPUs (AMD EPYC).", "r²SCAN single point with band energies, 4 runs (22 atoms, 32 k-points): from 18 s (bands at 168 k-points) to 49 s (bands at 320 k-points) on 16 vCPUs, summing to 2.0 min.", "BoltzTraP2, band interpolation and Boltzmann transport (22 atoms, 10 bands, 424 irreducible k-points): 6 s on 4 vCPUs (AMD EPYC).", "Together these used 33 vCPU-minutes."]}}